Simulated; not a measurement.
{"formula": "Ba3Sn13", "space_group": "Amm2", "property": "electric field gradients and quadrupole couplings", "method": {"name": "r²SCAN", "program": "dft", "known_error": "In our tests on 74 crystals, 83 quadrupole couplings of various elements lay typically 10% from the measured ones, and within 25% four times in five, though small ones can be far off."}, "notes": ["The gradients are for atoms at rest. Vzz is the tensor's principal value of largest size. A coupling is the size of eQVzz/h, for the isotope's tabulated quadrupole moment Q (Stone, IAEA, INDC(NDS)-0833, 2021). A site's number counts its element's sites in the structure's order.", "Spin–orbit coupling is left out, which can move the gradients at and beside Sn. In our tests it moved some heavy elements' by next to nothing, and Bi's in Bi₂Se₃ by over half.", "The remaining notes are on the crystal's structure and ground state.", "r²SCAN puts grey tin, the reference for Sn, about 0.1 eV per atom too far below white tin, the metal (against the real difference in Mehl et al., arXiv:2010.07168). So a metal's formation energy can be about 0.1 eV too high for each Sn atom, as our fit to measured intermetallics also finds, with a wide scatter. That changes its energy above the hull only where elemental Sn is a competing phase."], "structure": {"cell": {"a": 10.964, "b": 7.331, "c": 12.687}, "sites": [["Ba", "2a", 0, 0, 0], ["Ba", "4c", 0.2503, 0, 0.338], ["Sn", "2a", 0, 0, 0.5294], ["Sn", "2b", 0.5, 0, 0.0827], ["Sn", "2b", 0.5, 0, 0.5393], ["Sn", "4c", 0.2512, 0, 0.8095], ["Sn", "4d", 0, 0.2078, 0.7351], ["Sn", "4e", 0.5, 0.2056, 0.7581], ["Sn", "8f", 0.2552, 0.215, 0.5988]], "relaxed_in": "r²SCAN", "starting_structure": "a calculated one from the Alexandria database"}, "values": {"sites": {"Ba1": {"Vzz_1e21_V_per_m2": 1.86, "asymmetry": 0.13, "Vzz_axis": "along a", "isotope": "137Ba", "quadrupole_coupling_size_MHz": 10.6, "highest_NQR_line_MHz": 5.32}, "Ba2": {"Vzz_1e21_V_per_m2": 2.36, "asymmetry": 0.41, "Vzz_axis": "at 45° to its shortest bond (to Sn)", "isotope": "137Ba", "quadrupole_coupling_size_MHz": 13.5, "highest_NQR_line_MHz": 6.92}, "Sn1": {"Vzz_1e21_V_per_m2": 9.09, "asymmetry": 0.12}, "Sn2": {"Vzz_1e21_V_per_m2": -11.4, "asymmetry": 0.32}, "Sn3": {"Vzz_1e21_V_per_m2": -6.9, "asymmetry": 0.49}, "Sn4": {"Vzz_1e21_V_per_m2": 9.1, "asymmetry": 0.08}, "Sn5": {"Vzz_1e21_V_per_m2": 10.1, "asymmetry": 0.33}, "Sn6": {"Vzz_1e21_V_per_m2": -5.37, "asymmetry": 0.42}, "Sn7": {"Vzz_1e21_V_per_m2": 8.55, "asymmetry": 0.51}}}, "ground_state": {"method": "r²SCAN", "program": "dft", "energy_above_hull_meV_per_atom": 108, "magnetic_order": "none"}, "notes_on_the_results": {"notes": ["At Sn1, Sn2, Sn3, Sn4, Sn5, Sn6 and Sn7, a coarser mesh of k-points may change the gradient by up to a quarter, or by 0.04 × 10²¹ V/m² where it is small."]}, "run_times": {"this_property": ["r²SCAN single point with electric field gradients, 2 runs (16 atoms): 33 s (180 k-points) and 60 s (360 k-points) on 16 vCPUs (Intel Xeon)."]}}